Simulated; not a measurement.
{"material": "amorphous Co₆₀Fe₂₀B₂₀", "nominal_atomic_percent": {"B": 20, "Co": 60, "Fe": 20}, "how_its_cells_were_made": "The learned potential PET-OMat-S 1.0 cooled 4 melts of about 100 atoms (starting temperature 2500 to 2900 K) at 69 to 79 K/ps, with its pressure corrected to DFT's, to 45% of their starting temperature, and then to 300 K in a few ps. VASP, in r²SCAN at one k-point, with collinear spin from a ferromagnetic start, then relaxed each glass's atoms and volume at 0 K. So fast a quench leaves more disorder than a real glass has, and the composition may really crystallise or unmix.", "cell": "Number 3 of 4. One cell's values scatter about the glass's.", "atoms_in_the_cell": {"B": 20, "Co": 60, "Fe": 20}, "structure": {"method": "A learned potential's quench, relaxed in r²SCAN by VASP.", "cubic_cell_side_angstrom": 9.988, "positions_angstrom": {"B": [[1.2, 0.46, 9.85], [0.3, 6.62, 3.22], [3.31, 5.31, 8.77], [4.4, 9.1, 3.55], [5.66, 6.0, 1.68], [6.92, 0.64, 8.69], [4.59, 4.01, 5.69], [0.13, 1.74, 5.33], [9.06, 3.08, 8.92], [4.2, 0.02, 9.48], [4.76, 6.29, 8.44], [8.3, 7.96, 1.42], [5.39, 3.22, 3.0], [1.84, 9.34, 1.4], [5.84, 9.67, 2.58], [7.79, 5.36, 4.72], [5.04, 7.68, 7.21], [0.54, 3.89, 1.67], [5.85, 8.08, 3.61], [7.77, 9.12, 5.6]], "Co": [[0.33, 3.14, 3.63], [5.58, 2.41, 4.79], [6.7, 4.25, 6.16], [2.17, 8.82, 6.1], [5.47, 4.92, 9.87], [4.96, 1.73, 8.85], [7.14, 2.65, 0.02], [9.23, 0.99, 3.54], [7.61, 8.73, 9.35], [6.79, 4.26, 1.83], [4.79, 5.84, 6.43], [9.13, 4.48, 0.34], [5.65, 4.94, 4.07], [3.96, 9.68, 7.44], [3.8, 0.54, 5.14], [6.39, 9.08, 7.16], [2.5, 1.28, 8.51], [0.66, 7.09, 6.77], [8.55, 8.01, 7.08], [0.17, 2.05, 7.53], [9.1, 6.69, 8.86], [6.25, 8.05, 1.48], [5.12, 2.59, 1.13], [1.78, 1.37, 4.01], [4.23, 7.99, 5.29], [8.24, 0.04, 1.46], [1.51, 3.36, 5.72], [7.55, 2.39, 7.71], [8.53, 5.76, 6.63], [8.84, 2.56, 1.71], [3.67, 2.36, 6.6], [3.07, 1.12, 0.8], [0.72, 0.97, 1.79], [5.98, 0.33, 0.57], [7.47, 6.25, 0.53], [4.1, 4.65, 2.06], [3.46, 3.37, 9.86], [2.57, 8.84, 9.56], [6.71, 6.67, 8.07], [4.04, 9.05, 1.48], [5.17, 8.3, 9.21], [2.32, 2.9, 2.07], [7.61, 4.6, 8.52], [8.49, 0.23, 7.32], [1.78, 0.97, 6.34], [7.66, 3.36, 3.97], [6.01, 9.85, 4.7], [4.33, 7.02, 2.91], [7.14, 6.53, 3.08], [1.91, 4.93, 0.51], [0.41, 5.33, 5.06], [2.31, 5.44, 6.65], [0.13, 4.63, 7.95], [3.12, 7.36, 7.71], [1.66, 5.12, 2.93], [8.98, 7.25, 4.69], [2.42, 9.29, 3.39], [0.87, 2.64, 9.93], [0.09, 8.6, 2.72], [2.2, 3.61, 8.02]], "Fe": [[9.07, 1.02, 9.49], [3.89, 6.66, 0.43], [0.69, 9.24, 8.02], [9.97, 9.42, 5.26], [5.79, 1.24, 6.77], [5.06, 3.9, 7.83], [9.0, 3.52, 5.95], [1.41, 6.69, 9.14], [9.82, 6.48, 1.23], [3.4, 3.21, 4.13], [8.95, 4.98, 2.91], [6.82, 1.56, 2.7], [7.81, 8.96, 3.5], [7.86, 1.35, 5.33], [3.36, 5.57, 4.56], [4.31, 1.2, 2.91], [0.07, 8.72, 0.33], [1.69, 7.33, 4.46], [6.6, 7.18, 5.49], [2.05, 7.27, 1.81]]}}, "density": {"method": "The volume that VASP's r²SCAN gave after the learned potential's quench.", "known_error": "Against 31 measured amorphous metals it was 3% high on average, and its root-mean-square error in a change was 9%.", "g_per_cm3": 8.12}}